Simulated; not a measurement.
{"formula": "NbCo3B2", "space_group": "P6/mmm", "property": "electric field gradients and quadrupole couplings", "method": {"name": "r²SCAN", "program": "dft", "known_error": "In our tests on 74 crystals, 83 quadrupole couplings of various elements lay typically 10% from the measured ones, and within 25% four times in five, though small ones can be far off."}, "notes": ["The gradients are for atoms at rest. Vzz is the tensor's principal value of largest size. A coupling is the size of eQVzz/h, for the isotope's tabulated quadrupole moment Q (Stone, IAEA, INDC(NDS)-0833, 2021).", "The remaining notes are on the crystal's structure and ground state.", "r²SCAN puts the magnetic metals Cr, Fe and Co too low in energy beside many of their compounds, so one that has been made can seem unstable, most of all where that element is among its competing phases."], "caution": "Some of these results are doubtful; see the notes after them.", "structure": {"cell": {"a": 4.797, "c": 2.924}, "sites": [["Nb", "1a", 0, 0, 0], ["Co", "3g", 0.5, 0, 0.5], ["B", "2c", "1/3", "2/3", 0]], "relaxed_in": "r²SCAN", "starting_structure": "a calculated one from the Alexandria database"}, "values": {"sites": {"Nb": {"Vzz_1e21_V_per_m2": -7.38, "asymmetry": 0.0, "isotope": "93Nb", "quadrupole_coupling_size_MHz": 57.1, "highest_NQR_line_MHz": 9.51}, "Co": {"Vzz_1e21_V_per_m2": -0.66, "asymmetry": 0.15, "isotope": "59Co", "quadrupole_coupling_size_MHz": 6.71, "highest_NQR_line_MHz": 1.44}, "B": {"Vzz_1e21_V_per_m2": -0.7, "asymmetry": 0.0, "Vzz_axis": "along c", "isotope": "11B", "quadrupole_coupling_size_MHz": 0.686, "highest_NQR_line_MHz": 0.343}}}, "ground_state": {"method": "r²SCAN", "program": "dft", "energy_above_hull_meV_per_atom": 98, "magnetic_order": "none"}, "notes_on_the_results": {"notes": ["By Löwdin's projections, B's p orbital along the axis of Vzz holds 0.96 electrons, and the two across it 0.91 each on average. These counts move charge from anions to cations, so they compare only between sites with like neighbours, and to about 0.03 electron. In our tests an imbalance of under 0.2 electron followed the gradient poorly.", "At Nb and Co, a coarser mesh of k-points may change the gradient by up to a quarter, or by 0.04 × 10²¹ V/m² where it is small."]}, "run_times": {"this_property": ["r²SCAN single point with electric field gradients, 2 runs (6 atoms): 11 s (3,718 k-points) and 17 s (8,092 k-points) on 4 vCPUs (AMD EPYC).", "r²SCAN single point (6 atoms, 2,057 k-points): 8 s on 4 vCPUs (AMD EPYC).", "Together these used 2.4 vCPU-minutes."]}}